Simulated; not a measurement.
{"formula": "Li4PbPdO6", "space_group": "C2", "property": "elastic stiffness", "method": {"name": "r²SCAN, from the stresses under strains of about 1% with the atoms relaxed, at 0 K", "program": "dft", "known_error": "In our tests of r²SCAN on semiconductors and insulators without moments, the bulk modulus was typically 6% from the measured one (167 crystals), and the shear modulus 4%, mostly too high (57)."}, "notes": ["The constants are the independent ones, in Voigt's notation, with x along a and y in the plane of a and b.", "The first three moduli are a polycrystal's, as Hill's means of Reuss's and Voigt's bounds, and they give the sound speeds and the Debye temperature. The hydrostatic bulk modulus is a single crystal's, in the limit of zero pressure. The minimum conductivity is Cahill's estimate of what vibrations alone would carry in the same solid fully disordered, at high temperature, and isn't the crystal's.", "An elastically stable crystal can still have unstable vibrations.", "The values leave out spin–orbit coupling.", "The remaining notes are on the crystal's structure and ground state.", "In our tests on compounds of Rh, Ir, Pd, Pt or Au with oxygen or a halogen, the gap in r²SCAN was typically 30 to 50% narrower than HSE06's, which may itself be too wide."], "caution": "Some of these results are doubtful; see the notes after them.", "structure": {"cell": {"a": 5.284, "b": 9.326, "c": 5.15, "beta": 108.33}, "sites": [["Li", "2a", 0, 0, 0], ["Li", "2a", 0, 0.2895, 0], ["Li", "2a", 0, 0.6174, 0], ["Li", "2b", 0, 0.4701, 0.5], ["Pb", "2b", 0, 0.805, 0.5], ["Pd", "2b", 0, 0.1357, 0.5], ["O", "4c", 0.227, 0.2878, 0.7376], ["O", "4c", 0.2384, 0.1373, 0.2637], ["O", "4c", 0.2274, 0.9818, 0.7403]], "relaxed_in": "r²SCAN", "starting_structure": "a calculated one from the Open Quantum Materials Database"}, "values": {"bulk_modulus_GPa": 90.5, "shear_modulus_GPa": 43.6, "young_modulus_GPa": 113, "poisson_ratio": 0.29, "elastically_stable": true, "elastic_constants_GPa": {"C11": 205, "C12": 68.0, "C13": 45.8, "C22": 166, "C23": 38.6, "C33": 162, "C44": 35.5, "C55": 40.3, "C66": 52.0, "C15": 8.8, "C25": -25.2, "C35": -8.5, "C46": -25.8}, "density_g_per_cm3": 6.03, "hydrostatic_bulk_modulus_GPa": 87.9, "bulk_modulus_bounds_GPa": [87.9, 93.1], "shear_modulus_bounds_GPa": [36.2, 50.9], "universal_anisotropy_index": 2.1, "bulk_over_shear_modulus": 2.08, "young_moduli_along_x_y_z_GPa": [161, 122, 147], "linear_compressibilities_along_x_y_z_per_TPa": [2.18, 4.57, 4.64], "longitudinal_sound_speed_km_per_s": 4.96, "transverse_sound_speed_km_per_s": 2.69, "mean_sound_speed_km_per_s": 3.0, "debye_temperature_K": 414, "minimum_lattice_thermal_conductivity_W_per_m_K": 1.2}, "ground_state": {"method": "r²SCAN", "program": "dft", "energy_above_hull_meV_per_atom": 0, "magnetic_order": "none"}, "notes_on_the_results": {"notes": ["The crystal is so anisotropic that its polycrystal's shear modulus, and what follows from that, is only a rough guide."]}, "run_times": {"this_property": ["r²SCAN relaxation in a fixed cell for the elastic constants, 9 runs (12 atoms, 180 k-points): from 15 s to 37 s (both of those: 5 steps) on 16 vCPUs (Intel Xeon), summing to 3.4 min."]}}